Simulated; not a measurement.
{"material": "amorphous SiO₂/largely crystalline HfO₂ with an oxide layer of 75% Dy and 25% B", "family": "dipole layers between amorphous silica and largely crystalline hafnia", "design": {"dopant": "Dy", "codopant": "B", "share": 25}, "added_cations_1e14_per_cm2": {"B": 1.81, "Dy": 5.44}, "method": "Learned potentials made this structure. NEP89 quenched the two films, and PET-MAD relaxed them, and then, with every mass set to 25 u, melted the middle of the stack at 5000 K, held it at 3200 K for 4.5 ps, cooled it to 1400 K in 9 ps and then to 100 K, and relaxed it. r²SCAN in our DFT code at 500 eV (PAW, Γ point, dipole correction) then relaxed it for up to 12 steps, towards 0.12 eV/Å. Atoms tagged 0 stayed where the potentials put them, and those tagged 2 moved as one body. The undoped stacks' and crystalline oxides' values were calculated beforehand in our DFT code, with the same PAW files. A threshold shift is the vacuum step of a blank, which is the same stack with a layer of HfO₂, less this stack's. The learned potential is poor for open 4f shells, so it melted Y in place of Dy, and only the DFT relaxation tells the two apart. There Dy is trivalent, with its 4f electrons held in the core, so their levels are left out of the gap.", "check_against_measurements": "This method missed its check: for six elements, differences between mean shifts were 0.32 V off, where 0.25 was allowed and predicting no change gives 0.44. That supports a large change's direction, and not its size. The other quantities are unchecked. No measured shift was compared for B. Measured with Dy alone, in other stacks: about −0.25 V from a 1 nm cap, of which an unknown share reached the interface (Van Elshocht et al., Journal of Vacuum Science and Technology B 27, 209, 2009).", "limits": "There is no silicon channel, gate metal or fixed charge, and the layer was put at the interface by hand. The potentials have no explicit long-range electrostatics. PET-MAD's energies favour large dipoles more than r²SCAN's do, so it probably exaggerates differences between layers. The slab's free faces can set its gap. The melt's height is fixed by an assumed volume for each oxide, which the added thickness mostly repeats.", "note": "This is one small glass. Its step scatters from glass to glass by 0.6 to 1.2 V, depending on the layer, so only the mean of many is a prediction. A state's shares are as our DFT code divides it among the atoms, and another division would give other shares.", "caution": "Some of these results are doubtful; see the notes after them.", "zero_of_the_shifts": "The blank only adds HfO₂ to HfO₂, which should shift nothing, yet its vacuum step lies 0.26 ± 0.05 V from that of the stack with no layer, for an unknown cause. So the zero of these shifts is unsure by about that much, and those from the blank were mostly more negative than the measured ones. This layer's mean shift is negative from the blank and positive from the stack with no layer, so the calculation doesn't show which way it moves a threshold.", "threshold_shift_of_all_cells_V": {"mean": -0.259, "standard_error": 0.069, "cells": 128, "mean_from_the_stack_with_no_layer": 0.006}, "r2SCAN": {"vacuum_step_hafnia_less_silica_eV": 0.357, "slab_gap_eV": 3.072, "highest_filled_state_shares": {"O": 0.95, "Si": 0.0, "Hf": 0.04, "Dy": 0.0, "B": 0.0}, "lowest_empty_state_shares": {"O": 0.55, "Si": 0.44, "Hf": 0.0, "Dy": 0.0, "B": 0.0}, "threshold_shift_V": -1.708, "largest_force_left_eV_per_angstrom": 0.943, "dopants": {"B": {"effective_coordination_number": 2.46, "oxygen_bond_angstrom": 1.323, "share_of_its_oxygens_on_Si": 0.0, "share_of_its_oxygens_on_Hf": 0.4}, "Dy": {"effective_coordination_number": 5.47, "oxygen_bond_angstrom": 2.261, "share_of_its_oxygens_on_Si": 0.24, "share_of_its_oxygens_on_Hf": 0.72}}, "Si_O_Si_bridges": 44, "oxygens_on_one_Si": 7, "O_O_bonds": 0}, "structure_from_the_learned_potentials": {"cell_angstrom": [10.5, 10.5, 29.0], "elements": "O O O O Si O O Si O Si O Si O O O O O Si Si O O Si Si Si O Si O O O Si O O O Si Si O O O Si O Si O O Si O Si O O Si O O O O O Si O O O O O O Si O Si Si O O O Si O O Si O O Hf O O O O O Hf O Hf Hf O O O Hf Hf O Hf Hf O O Hf Hf O O O O O O O O O Hf O O Hf Hf O O O O O O O Hf O O O Hf Hf Hf O Hf Hf O O O Hf O O O Hf O O O Hf O Hf O Hf O O Dy O O O O B O O Dy O Dy O Dy Dy O Dy O B O", "tags": "11101010110011101010101001111111010100000111000000000001100111001111000111221212221211212222211111112212122121221211212111211122221221122111212211111111111111111111", "positions_angstrom": [[4.768, 6.324, 13.397], [7.732, 8.06, 9.878], [9.68, 2.398, 12.042], [5.884, 2.443, 5.562], [0.454, 2.897, 11.155], [0.564, 1.267, 5.477], [6.919, 1.974, 12.045], [8.22, 1.629, 8.362], [8.898, 5.854, 9.119], [3.775, 5.463, 10.49], [4.979, 0.571, 7.328], [3.121, 4.092, 7.745], [6.957, 7.671, 12.514], [0.606, 9.096, 10.018], [0.663, 7.696, 12.413], [8.508, 2.124, 5.323], [9.146, 9.195, 11.743], [9.2, 8.319, 5.939], [1.687, 8.762, 8.947], [8.0, 7.351, 5.333], [5.634, 0.817, 9.978], [5.835, 0.018, 8.581], [8.133, 7.946, 11.485], [1.862, 1.843, 8.839], [3.276, 1.653, 5.693], [4.522, 7.802, 9.069], [8.397, 2.035, 9.874], [3.085, 5.028, 9.08], [3.1, 8.228, 13.427], [3.193, 6.629, 13.134], [7.957, 4.248, 11.257], [2.173, 5.763, 14.056], [7.012, 6.582, 7.61], [9.135, 5.263, 10.601], [3.934, 6.487, 6.232], [3.133, 8.584, 9.547], [9.583, 1.3, 7.559], [5.411, 6.386, 5.538], [4.66, 1.943, 6.512], [0.157, 7.94, 5.29], [6.974, 6.236, 6.009], [1.06, 10.285, 12.499], [3.165, 1.939, 9.781], [8.208, 2.604, 11.359], [1.915, 0.639, 7.748], [9.534, 1.0, 5.956], [1.792, 3.168, 7.877], [2.84, 7.321, 5.373], [8.152, 7.243, 8.571], [7.395, 0.229, 8.174], [2.162, 9.77, 5.487], [4.149, 7.168, 7.674], [7.429, 4.682, 5.691], [3.195, 5.057, 6.457], [1.643, 8.293, 5.87], [4.305, 4.043, 11.095], [4.903, 6.611, 10.092], [9.048, 9.944, 5.688], [7.467, 2.858, 7.604], [8.999, 6.527, 11.575], [2.835, 6.182, 11.559], [5.694, 0.932, 11.629], [4.41, 3.12, 7.601], [1.981, 0.748, 6.102], [3.41, 2.664, 11.241], [0.617, 1.883, 9.866], [5.572, 8.958, 8.809], [1.924, 2.991, 11.842], [7.337, 3.072, 5.996], [9.196, 7.953, 7.542], [1.437, 8.235, 7.467], [0.29, 9.086, 11.763], [5.841, 7.933, 17.965], [9.358, 6.613, 16.725], [2.245, 0.409, 23.282], [0.492, 6.807, 23.706], [4.098, 4.945, 18.344], [2.248, 9.655, 21.698], [7.516, 8.29, 20.039], [5.746, 9.663, 21.694], [9.244, 0.41, 23.28], [5.745, 7.136, 21.895], [7.989, 7.066, 18.276], [5.745, 0.412, 23.279], [1.604, 1.074, 15.434], [2.578, 8.718, 17.871], [5.745, 1.886, 21.889], [5.35, 4.45, 16.71], [7.496, 8.249, 22.178], [7.496, 4.367, 23.651], [5.745, 5.662, 23.283], [0.497, 2.995, 22.18], [3.996, 4.366, 23.655], [0.546, 3.38, 20.065], [3.458, 6.884, 18.28], [9.084, 10.069, 19.564], [7.061, 0.37, 19.469], [7.43, 3.06, 20.04], [0.124, 4.486, 15.336], [3.976, 2.923, 20.093], [0.495, 4.365, 23.651], [9.246, 7.131, 21.885], [8.999, 8.861, 17.977], [7.498, 6.809, 23.705], [1.984, 6.379, 16.815], [7.496, 2.999, 22.177], [2.245, 7.128, 21.892], [8.648, 5.827, 14.201], [3.994, 8.247, 22.182], [9.19, 3.896, 19.471], [7.496, 9.617, 23.653], [0.494, 9.614, 23.649], [9.748, 1.226, 18.943], [2.245, 1.878, 21.89], [2.07, 0.883, 18.125], [3.974, 8.315, 20.005], [3.993, 6.808, 23.71], [2.012, 4.648, 15.901], [9.246, 1.881, 21.89], [5.502, 2.651, 17.627], [4.307, 1.675, 12.108], [2.398, 4.15, 19.435], [3.995, 2.998, 22.18], [1.89, 9.903, 14.364], [6.416, 7.957, 15.61], [2.426, 9.968, 19.405], [2.245, 5.658, 23.284], [5.745, 4.414, 21.696], [3.994, 1.558, 23.706], [3.996, 9.616, 23.655], [5.724, 2.038, 19.457], [7.494, 1.56, 23.704], [9.243, 9.658, 21.695], [8.651, 1.138, 16.055], [5.764, 9.295, 19.56], [9.246, 4.408, 21.694], [0.495, 1.556, 23.709], [2.035, 6.093, 19.392], [8.609, 4.86, 16.021], [4.487, 0.33, 19.15], [9.245, 5.661, 23.277], [9.234, 3.59, 17.508], [0.496, 8.244, 22.177], [2.247, 4.407, 21.699], [7.068, 5.458, 17.429], [6.792, 5.52, 13.26], [4.663, 6.558, 16.464], [6.177, 0.636, 15.883], [5.847, 10.062, 12.341], [3.778, 10.154, 15.004], [7.412, 0.889, 15.985], [6.727, 4.317, 15.154], [0.541, 9.136, 19.717], [0.109, 6.71, 14.236], [9.028, 5.854, 19.36], [3.71, 1.31, 16.425], [3.772, 3.579, 15.704], [0.193, 1.841, 17.096], [0.51, 7.986, 17.454], [0.01, 4.401, 10.652], [5.252, 8.776, 13.924], [1.702, 3.562, 17.595], [5.67, 7.493, 16.59], [0.705, 8.617, 15.323]]}, "structure_after_r2SCAN": {"cell_angstrom": [10.5, 10.5, 29.0], "elements": "O O O O Si O O Si O Si O Si O O O O O Si Si O O Si Si Si O Si O O O Si O O O Si Si O O O Si O Si O O Si O Si O O Si O O O O O Si O O O O O O Si O Si Si O O O Si O O Si O O Hf O O O O O Hf O Hf Hf O O O Hf Hf O Hf Hf O O Hf Hf O O O O O O O O O Hf O O Hf Hf O O O O O O O Hf O O O Hf Hf Hf O Hf Hf O O O Hf O O O Hf O O O Hf O Hf O Hf O O Dy O O O O B O O Dy O Dy O Dy Dy O Dy O B O", "tags": "11101010110011101010101001111111010100000111000000000001100111001111000111221212221211212222211111112212122121221211212111211122221221122111212211111111111111111111", "positions_angstrom": [[4.865, 5.924, 13.025], [7.789, 8.082, 9.876], [9.684, 2.393, 12.036], [5.884, 2.443, 5.562], [0.468, 2.868, 11.15], [0.564, 1.267, 5.477], [6.935, 1.944, 12.007], [8.22, 1.629, 8.362], [8.891, 5.836, 9.08], [3.842, 5.421, 10.447], [4.979, 0.571, 7.328], [3.121, 4.092, 7.745], [7.152, 7.631, 12.505], [0.653, 8.929, 10.064], [0.775, 7.731, 12.613], [8.508, 2.124, 5.323], [9.269, 9.199, 11.753], [9.2, 8.319, 5.939], [1.723, 8.648, 8.978], [8.0, 7.351, 5.333], [5.627, 0.865, 9.934], [5.835, 0.018, 8.581], [8.287, 7.938, 11.454], [1.862, 1.843, 8.839], [3.276, 1.653, 5.693], [4.569, 7.778, 9.069], [8.415, 2.046, 9.862], [3.106, 5.044, 9.043], [3.391, 7.987, 13.378], [3.346, 6.414, 12.989], [7.998, 4.266, 11.206], [2.339, 5.491, 13.875], [7.012, 6.582, 7.61], [9.192, 5.252, 10.558], [3.934, 6.487, 6.232], [3.181, 8.549, 9.547], [9.583, 1.3, 7.559], [5.411, 6.386, 5.538], [4.66, 1.943, 6.512], [0.157, 7.94, 5.29], [6.974, 6.236, 6.009], [1.268, 10.219, 12.457], [3.167, 1.899, 9.766], [8.215, 2.621, 11.348], [1.915, 0.639, 7.748], [9.534, 1.0, 5.956], [1.792, 3.168, 7.877], [2.84, 7.321, 5.373], [8.152, 7.243, 8.571], [7.395, 0.229, 8.174], [2.162, 9.77, 5.487], [4.149, 7.168, 7.674], [7.429, 4.682, 5.691], [3.195, 5.057, 6.457], [1.643, 8.293, 5.87], [4.317, 3.97, 10.996], [4.979, 6.562, 10.042], [9.048, 9.944, 5.688], [7.467, 2.858, 7.604], [9.211, 6.567, 11.468], [2.82, 6.164, 11.421], [5.705, 0.913, 11.585], [4.41, 3.12, 7.601], [1.981, 0.748, 6.102], [3.427, 2.619, 11.222], [0.62, 1.852, 9.862], [5.6, 8.951, 8.795], [1.943, 2.951, 11.833], [7.337, 3.072, 5.996], [9.196, 7.953, 7.542], [1.437, 8.235, 7.467], [0.406, 9.049, 11.809], [6.138, 7.416, 17.494], [9.629, 6.058, 16.373], [2.512, -0.252, 22.949], [0.759, 6.147, 23.373], [4.434, 4.342, 18.125], [2.515, 8.995, 21.365], [7.737, 7.626, 19.694], [6.013, 9.002, 21.362], [9.511, -0.25, 22.947], [6.012, 6.476, 21.562], [8.262, 6.484, 17.95], [6.012, -0.248, 22.946], [1.81, 0.703, 15.267], [2.846, 8.106, 17.646], [6.012, 1.226, 21.556], [5.645, 3.827, 16.454], [7.763, 7.589, 21.845], [7.763, 3.707, 23.318], [6.012, 5.002, 22.95], [0.764, 2.335, 21.847], [4.263, 3.706, 23.322], [0.799, 2.78, 19.686], [3.736, 6.269, 17.992], [9.32, 9.447, 19.268], [7.306, -0.27, 19.179], [7.693, 2.46, 19.696], [0.409, 3.864, 15.095], [4.246, 2.263, 19.748], [0.762, 3.705, 23.318], [9.513, 6.47, 21.552], [9.258, 8.273, 17.666], [7.765, 6.149, 23.372], [2.223, 5.774, 16.554], [7.763, 2.339, 21.844], [2.512, 6.468, 21.559], [9.026, 5.273, 13.906], [4.261, 7.587, 21.849], [9.446, 3.389, 19.189], [7.762, 8.957, 23.32], [0.761, 8.954, 23.316], [9.929, 0.599, 18.648], [2.512, 1.218, 21.558], [2.225, 0.315, 17.991], [4.287, 7.627, 19.686], [4.26, 6.148, 23.377], [2.295, 4.114, 15.546], [9.513, 1.221, 21.558], [5.792, 1.962, 17.273], [4.322, 1.632, 12.096], [2.683, 3.538, 19.138], [4.262, 2.338, 21.847], [2.106, 9.495, 14.279], [6.67, 7.041, 15.124], [2.688, 9.356, 19.152], [2.512, 4.998, 22.951], [6.012, 3.754, 21.364], [4.262, 0.898, 23.373], [4.264, 8.956, 23.322], [6.02, 1.4, 19.143], [7.761, 0.899, 23.371], [9.51, 8.998, 21.362], [9.207, 0.644, 15.536], [6.01, 8.658, 19.204], [9.513, 3.748, 21.361], [0.762, 0.896, 23.376], [2.287, 5.481, 19.066], [8.921, 4.271, 15.69], [4.726, -0.304, 18.846], [9.512, 5.001, 22.945], [9.499, 3.051, 17.238], [0.763, 7.584, 21.844], [2.514, 3.747, 21.366], [7.347, 4.857, 17.196], [6.944, 5.522, 13.367], [4.887, 5.902, 16.18], [6.975, -0.466, 15.066], [5.848, 9.971, 12.156], [4.0, 9.843, 15.025], [8.095, 0.08, 15.305], [6.999, 3.87, 14.898], [0.795, 8.478, 19.442], [0.324, 6.411, 14.243], [9.43, 5.356, 19.009], [3.71, 0.974, 16.412], [4.067, 3.092, 15.399], [0.432, 1.343, 16.894], [0.787, 7.307, 17.409], [0.048, 4.36, 10.596], [5.563, 8.739, 13.874], [2.132, 2.927, 17.253], [5.923, 6.796, 16.217], [1.01, 8.246, 15.381]]}, "notes_on_the_results": {"known_limit": "Where our DFT code holds a lanthanide's 4f shell in the core, it uses pslibrary's PAW files with an added f projector. That projector was set by agreement with VASP, so a repeat in VASP isn't wholly independent. "}, "run_times": ["melt and quench of 2 cells with the learned potential PET-MAD, 64 runs (164 atoms): 3,274 to 5,510 s each on 4 vCPUs (AMD EPYC).", "r²SCAN relaxation in our DFT code, 128 runs (164 atoms): 138 to 979 s each on 16 vCPUs (AMD EPYC, Intel Xeon).", "HSE06 single point in our DFT code, 4 runs (164 atoms): 504 to 807 s each on 16 vCPUs (AMD EPYC)."]}